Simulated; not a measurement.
{"formula": "C4H4O4N2", "space_group": "P2_1/c", "property": "dielectric response", "method": {"name": "r²SCAN perturbation theory for the field, and r²SCAN+rVV10 finite displacements for the vibrations, at 0 K", "program": "dft"}, "notes": ["Harmonic stretches of bonds to H lie several per cent above the real ones.", "Any group that turns in the real crystal, and would add to the static permittivity, is held here in one orientation.", "The indices and the reflectance, at normal incidence, hold well below the gap and above the vibrations, and the polarisability is by Clausius and Mossotti's relation. A single permittivity is a mean over directions, and the single index and the reflectance follow from the mean electronic permittivity. The principal indices are listed lowest first, and the birefringence is their spread.", "Tensors have x along a and y in the plane of a and b, and a Born tensor is that of the atom at its site's listed position, with a row for each direction of the field. An element's sites are numbered in the structure's order.", "The listed frequencies are harmonic, at Γ and transverse, with each degenerate set given once. Stability away from Γ wasn't calculated.", "The remaining notes are on the crystal's structure and ground state.", "In a crystal of molecules, the gap in r²SCAN+rVV10 was typically 35 to 45% narrower than by G₀W₀ in our tests."], "caution": "The crystal's structure or ground state is in some doubt; see the notes after the results.", "values": {"static_permittivity": 4.4, "electronic_permittivity": 3.27, "ionic_permittivity": 1.13, "refractive_index": 1.81, "principal_refractive_indices": [1.486, 1.748, 2.13], "birefringence": 0.644, "reflectance_below_the_gap": 0.083, "electronic_polarisability_Å3_per_formula_unit": 14.2, "static_permittivity_tensor": [[4.04, 0, 1.29], [0, 3.9, 0], [1.29, 0, 5.27]], "electronic_permittivity_tensor": [[2.84, 0, 1.03], [0, 3.06, 0], [1.03, 0, 3.91]], "born_charges_e": [{"site": "C1", "mean": 0.16, "tensor": [[0.08, 0.04, 0.13], [0.14, 0.04, 0.19], [0.16, 0.05, 0.34]]}, {"site": "C2", "mean": -0.38, "tensor": [[-0.15, -0.34, -0.31], [-0.25, -0.33, -0.59], [-0.22, -0.69, -0.66]]}, {"site": "H1", "mean": 0.22, "tensor": [[0.23, 0.09, -0.01], [0.04, 0.24, 0.11], [0.03, 0.16, 0.18]]}, {"site": "H2", "mean": 0.23, "tensor": [[0.22, 0.12, -0.03], [0.05, 0.23, 0], [-0.07, 0.26, 0.23]]}, {"site": "O1", "mean": -0.98, "tensor": [[-0.63, -0.2, -0.21], [-0.28, -1.67, 0.02], [-0.26, 0.25, -0.64]]}, {"site": "O2", "mean": -1.06, "tensor": [[-0.9, 0.03, -0.84], [-0.09, -0.71, 0.1], [-0.65, 0.2, -1.58]]}, {"site": "N", "mean": 1.83, "tensor": [[1.15, 0.06, 1.26], [-0.27, 2.2, 0.43], [1.01, 1.02, 2.13]]}], "infrared_active_frequencies_cm-1": [63, 73, 78, 99, 114, 119, 139, 143, 147, 278, 278, 411, 415, 579, 579, 694, 699, 759, 762, 874, 877, 965, 973, 1041, 1042, 1220, 1221, 1314, 1318, 1341, 1345, 1489, 1517, 1620, 1625, 3165, 3165, 3226, 3227], "permittivity_that_each_adds": [0.0, 0.02, 0.11, 0.0, 0.13, 0.18, 0.25, 0.02, 0.1, 0.0, 0.02, 0.01, 0.0, 0.01, 0.0, 0.0, 0.0, 0.01, 0.0, 0.0, 0.01, 0.03, 0.0, 0.02, 0.0, 0.01, 0.0, 0.02, 0.01, 0.02, 0.08, 0.03, 0.02, 0.01, 0.0, 0.0, 0.0, 0.0, 0.0], "other_optical_frequencies_cm-1": [47, 58, 68, 96, 138, 139, 173, 182, 229, 238, 309, 315, 352, 360, 563, 564, 751, 752, 754, 758, 897, 899, 1000, 1000, 1005, 1008, 1196, 1197, 1292, 1299, 1312, 1329, 1361, 1373, 1519, 1544, 1659, 1663, 3156, 3158, 3227, 3229], "highest_polar_longitudinal_frequency_cm-1": 3229}, "structure": {"cell": {"a": 3.586, "b": 10.123, "c": 7.745, "beta": 100.23}, "sites": [["C", "4e", 0.0485, 0.0562, 0.0557], ["C", "4e", 0.2857, 0.0441, 0.2096], ["H", "4e", 0.0684, 0.6524, 0.4856], ["H", "4e", 0.4195, 0.5456, 0.7653], ["O", "4e", 0.2448, 0.2338, 0.771], ["O", "4e", 0.3595, 0.6436, 0.0535], ["N", "4e", 0.3939, 0.1592, 0.3155]], "relaxed_in": "r²SCAN+rVV10", "starting_structure": "a measured one from the Crystallography Open Database"}, "ground_state": {"method": "r²SCAN+rVV10", "program": "dft", "energy_above_hull_meV_per_atom": 704, "magnetic_order": "none"}, "notes_on_the_results": {"notes": ["Of the 1.13 that the ions add to the mean permittivity, 0.25 comes from the vibration at 139 cm⁻¹ (kinetic energy 48% C and 47% O), 0.18 from that at 119 cm⁻¹ (45% O and 43% C) and 0.13 from that at 114 cm⁻¹ (62% O and 31% C). The lowest vibration that adds 0.1 or more is at 78 cm⁻¹ (69% O, 17% C and 12% N), and adds 0.11. The polar vibrations' mean frequency, weighted by what each adds and taken over inverse squares, is 135 cm⁻¹. That leaves out those under 78 cm⁻¹, which together add only 0.02.", "The lowest optical vibration's kinetic energy is 72% O and 20% N, and the highest one's 91% H.", "The structure's symmetry forbids piezoelectricity.", "The remaining notes are on the crystal's structure and ground state.", "Its volume ends 10% smaller and its cell's a ends 6% shorter than in the measured structure from which it began. The calculation leaves out thermal and zero-point expansion."], "on_the_method": {"known_error": "In our tests against measurements, in r²SCAN, electronic permittivities of main-group and closed-shell compounds were typically 4% too high (65 crystals), and static ones under 20 were 4% off (85, mostly measured at room temperature), but no tested crystal was molecular or hydrogen-bonded."}}, "run_times": {"this_property": ["r²SCAN+rVV10 finite-difference Γ-point phonons with their ground state (28 atoms, 60 k-points): 4.5 min on 16 vCPUs (Intel Xeon).", "r²SCAN DFPT permittivity and Born charges with their ground state (28 atoms, 60 k-points, further k-points of its own for the field's response): 16 s on 16 vCPUs (Intel Xeon).", "Together these used 76 vCPU-minutes."]}}